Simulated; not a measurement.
{"formula": "Ba2Au4Zn3Al", "space_group": "P-4m2", "property": "Mössbauer parameters", "of": {"nucleus": "197Au"}, "method": {"name": "r²SCAN", "program": "dft", "known_error": "Those of linear gold(I) were 11 to 38% too small, and those of square-planar gold(III) up to 1.9 mm/s off, most of all where the measured one is near zero."}, "notes": ["Spin–orbit coupling is left out, which can move the gradients at and beside Au. In our tests it moved some heavy elements' by next to nothing, and Bi's in Bi₂Se₃ by over half.", "The line was fitted to shifts from −1.47 to +2.45 mm/s, so one outside that range may be further off."], "values": {"sites": {"Au1": {"isomer_shift_mm_per_s": null, "quadrupole_splitting_mm_per_s": 2.43, "Vzz_1e21_V_per_m2": 22.9, "asymmetry": 0, "Vzz_axis": "along c"}, "Au2": {"isomer_shift_mm_per_s": null, "quadrupole_splitting_mm_per_s": 2.39, "Vzz_1e21_V_per_m2": 22.5, "asymmetry": 0, "Vzz_axis": "along c"}, "Au3": {"isomer_shift_mm_per_s": null, "quadrupole_splitting_mm_per_s": 1.35, "Vzz_1e21_V_per_m2": 11.9, "asymmetry": 0.67, "Vzz_axis": "at right angles to c"}}}, "structure": {"cell": {"a": 4.709, "c": 10.231}, "sites": [["Ba", "2g", 0, 0.5, 0.2419], ["Au", "1a", 0, 0, 0], ["Au", "1b", 0.5, 0.5, 0], ["Au", "2g", 0, 0.5, 0.6181], ["Zn", "1c", 0.5, 0.5, 0.5], ["Zn", "2g", 0, 0.5, 0.8783], ["Al", "1d", 0, 0, 0.5]], "relaxed_in": "r²SCAN", "starting_structure": "a calculated one from the Alexandria database"}, "ground_state": {"method": "r²SCAN", "program": "dft", "energy_above_hull_meV_per_atom": 28, "magnetic_order": "none"}, "notes_on_the_results": {"notes": ["The parameters are for atoms at rest. Velocities are for the γ ray of 77.3 keV. The splitting has the sign of eQVzz, for the ground level's tabulated quadrupole moment Q of +547 mb (Stone, IAEA, INDC(NDS)-0833, 2021). A site's number counts its element's sites in the structure's order.", "At Au1 the isomer shift comes out as +5.23 mm/s.", "At Au2 the isomer shift comes out as +5.12 mm/s.", "At Au3 the isomer shift comes out as +5.06 mm/s.", "By Löwdin's projections in the DFT code, Au1's d orbitals hold 9.77 electrons, and dxy + dx²−y² − (dxz + dyz)/2 − dz² is +0.01, with z along the axis of Vzz; Au2's d orbitals hold 9.77 electrons, and dxy + dx²−y² − (dxz + dyz)/2 − dz² is +0.01, with z along the axis of Vzz; Au3's d orbitals hold 9.68 electrons, and dxy + dx²−y² − (dxz + dyz)/2 − dz² is −0.02, with z along the axis of Vzz. These counts move charge from anions to cations, so they compare only between sites with like neighbours, and to about 0.03 electron. A positive imbalance makes Vzz more positive, but uneven p orbitals, which aren't counted, often outweigh it.", "The isomer shift is against a source in Pt, from the density at the nucleus by a straight line that is fitted to the measured shifts of 12 sites. It misses those by nearly a fifth of their range, so the shift isn't given as a value."]}, "run_times": {"this_property": ["r²SCAN single point with electric field gradients (10 atoms, 1,800 k-points): 2.4 min on 4 vCPUs (Intel Xeon).", "r²SCAN single point with electric field gradients on a coarser k-mesh as a check (10 atoms, 784 k-points): 1.8 min on 4 vCPUs (Intel Xeon).", "r²SCAN single point (10 atoms, 384 k-points): 40 s on 4 vCPUs (AMD EPYC).", "Together these used 19 vCPU-minutes."]}}